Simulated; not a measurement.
{"formula": "LaCu4P2", "space_group": "R-3m", "property": "optical response and colour of a metal", "method": {"name": "r²SCAN", "program": "dft", "known_error": "In our tests on 21 metals, its reflectance near 633 nm missed the measured one by 4 percentage points in the median, but by 19 to 28 in copper, TiN and AuAl₂, and in an earlier test by 38 in VN."}, "notes": ["The spectrum is that of independent particles, without local fields or spin–orbit coupling. The free electrons' damping isn't calculated, but taken as 0.1 eV. The transitions between bands are smeared by 0.1 eV, and their lifetimes, which would smooth peaks and dips, are left out.", "A reflectance is a flat surface's at normal incidence, and the colour is that of its mirror reflection in daylight. They and ε are means over polarisations. The film is free-standing and has that mean ε, and the sunlight is AM1.5G. The sphere is far smaller than the wavelength, and a value for a range is a mean over photon energy. The dip is the lowest clear local minimum from 390 to 750 nm, and its place is only rough.", "r²SCAN puts the filled d bands of Cu too high, so any transitions from them begin too low, in a true metal by some tenths of an eV. r²SCAN misplaces the f levels of La, so the transitions from or to them are unreliable.", "The lowest plasmon is taken as the first energy at which ε₁ rises through zero with an ε₂ under 2, or under 5 if that zero is sharp. The strongest peak of energy loss can lie far higher. Over 8 eV ε₁ often grazes zero, so the plasmon can be many eV wide, and another zero could have counted. Its energy hasn't been tested against measurement."], "caution": "The crystal's structure or ground state is in some doubt; see the notes after the results.", "structure": {"cell": {"a": 4.026, "c": 22.869}, "sites": [["La", "3a", 0, 0, 0], ["Cu", "6c", 0, 0, 0.1476], ["Cu", "6c", 0, 0, 0.436], ["P", "6c", 0, 0, 0.2487]], "relaxed_in": "r²SCAN", "starting_structure": "a calculated one from the Alexandria database"}, "values": {"unscreened_plasma_energy_of_free_electrons_eV": 3.8, "least_unscreened_plasma_energy_over_polarisations_eV": 3.44, "polarisation_of_plasmon_and_onset": "along c", "lowest_plasmon_eV": 15.65, "interband_onset_eV": 0.61, "reflectance_percent": {"450 nm": 42, "550 nm": 47, "633 nm": 48, "650 nm": 48}, "permittivity_at_633_nm": {"ε1": 8.0, "ε2": 20}, "dip_in_reflectance": {"wavelength_nm": 440, "reflectance_percent": 41}, "interband_ε2": {"0.5 eV": 0.5, "0.75 eV": 6.5, "1 eV": 9.6, "1.25 eV": 14, "1.5 eV": 19, "2 eV": 19, "3 eV": 13, "5 eV": 8.6}, "colour_CIELAB": {"L*": 74, "a*": 0, "b*": 5, "C*": 5}, "sunlight_absorbed_by_an_opaque_piece_percent": 53, "daylight_through_a_10_nm_film_percent": 26, "width_of_hyperbolic_range_eV": 0.0, "absorption_of_a_small_sphere_in_water_um2_per_um3": {"400 to 700 nm": 13, "700 to 1350 nm": 4.8}, "mean_interband_ε2_from_800_to_2500_nm": 10}, "ground_state": {"method": "r²SCAN", "program": "dft", "energy_above_hull_meV_per_atom": 25, "magnetic_order": "none"}, "notes_on_the_results": {"notes": ["The free electrons' plasma energy is 3.80 eV (3.4 across c and 4.4 along c). The plasmon is given for light polarised along c, where the crystal conducts best. That polarisation's ε₁ first rises through zero at 0.92 eV, but with an ε₂ of 8.9 that is too damped to count as a plasmon. The lowest zero that is sharp, or has little loss, is the plasmon at 15.65 eV.", "Up to 8 eV, the mean ε₂ of the transitions between bands has local peaks of 20 at 2.0 eV and 8.3 at 6.7 eV. For light polarised along c, the ε₂ of the transitions between bands first reaches 1 at 0.61 eV. A clear window, in which it stays under 1 just above the plasmon, is looked for only where the plasmon lies under 5 eV.", "At 633 nm, depending on the polarisation, it reflects 51% across c and 43% along c, a contrast of 8 points.", "The absorption of a small sphere of it in water has no strong, clear peak between 0.5 and 5 eV, but rises to 47 μm² per μm³ by 5 eV. The sphere's plasmon needs ε₁ near −3.5 and a small ε₂.", "From 3.77 eV to 4.52 eV, ε₁ is negative for one polarisation and positive for another, and that is the widest of several such stretches. But to count as hyperbolic it has to be larger in size than ε₂ in both, and no such range is 0.05 eV wide. Within that stretch it comes nearest at 4.39 eV, where ε is −1.1 + 7.7i across c and 1.2 + 8.8i along c.", "The remaining notes are on the crystal's structure and ground state.", "The crystal lies 25 meV per atom above another structure of this formula, one from the Materials Project in space group Pnnm."]}, "run_times": {"this_property": ["r²SCAN single point with independent-particle optics (7 atoms, 578 k-points, 289-point k-mesh for the optics, 94 bands, k·p interpolation between the k-points): 51 s on 4 vCPUs (Intel Xeon)."]}}